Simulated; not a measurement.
{"formula": "MgPt3O6", "space_group": "Cmmm", "property": "relaxed structure and formation energy", "method": {"name": "r²SCAN", "program": "our DFT code", "known_error": "On oxides and halides in our tests, it missed measured formation enthalpies by 0.07 eV per atom and volumes by 1% on average. Its competing phases and elements may have used any of our builds. Put on one zero, their energies agreed within 0.13 meV per atom in nine of ten, but about one magnetic run in fifty ended in another state."}, "notes": ["A learned potential took the relaxation's first steps, and DFT finished it. No distortion of lower symmetry was looked for, except any that an order of spins or orbitals brings, so the crystal may be unstable against one.", "The values with spin–orbit coupling rest on a further run, with no atom moved. All the others leave it out. In our tests on six compounds, our DFT code and VASP differed by 0.01 eV per atom on average in the coupling's effect on the formation energy.", "The hull is built from a list of measured and predicted phases of these elements, in the same method. Most of those were relaxed by a learned potential and then loosely by DFT, which in a few left the potential's cell as it was.", "In our tests the cohesive energies of 22 transition metals missed by 0.4 eV per atom on average, and a compound carries its elements' errors in proportion.", "A label such as Pt1 counts that element's sites, in the structure's order.", "The formation energy is relative to hcp Mg, fcc Pt and O₂ molecules.", "Our list of phases has no other structure of this formula, so none was compared."], "caution": "Some of these results are doubtful; see the notes after them.", "structure": {"cell": {"a": 7.095, "b": 9.909, "c": 3.187}, "sites": [["Mg", "2a", 0, 0, 0], ["Pt", "2b", 0.5, 0, 0], ["Pt", "4f", 0.25, 0.25, 0.5], ["O", "4j", 0, 0.1482, 0.5], ["O", "8p", 0.2129, 0.3727, 0]], "relaxed_in": "r²SCAN", "before_relaxation": {"source": "a calculated one from the Materials Project", "space_group": "Cmmm", "cell": {"a": 7.105, "b": 9.926, "c": 3.194}, "sites": [["Mg", "2a", 0, 0, 0], ["Pt", "2b", 0.5, 0, 0], ["Pt", "4f", 0.25, 0.25, 0.5], ["O", "4j", 0, 0.1478, 0.5], ["O", "8p", 0.213, 0.3728, 0]]}}, "values": {"formation_energy_eV_per_atom": -1.134, "energy_above_hull_meV_per_atom": 0, "cohesive_energy_eV_per_atom": 4.71, "band_gap_eV": 0.54, "gap_is_direct": false, "least_direct_gap_eV": 0.56, "density_g_per_cm3": 10.46, "volume_Å3_per_atom": 11.2, "magnetic_order": "none", "formation_energy_with_spin_orbit_eV_per_atom": -1.146, "band_gap_with_spin_orbit_eV": 0.5, "least_direct_gap_with_spin_orbit_eV": 0.5, "dimensions_of_bonding": 3, "is_polar": false, "nearest_neighbours_Å": {"Pt–O": 1.97, "Mg–O": 2.17}, "neighbours": {"Mg": "8 O (4 at 2.17 and 4 at 2.40 Å) [distorted MgO₈ cube]", "Pt1": "4 O at 1.97 Å [PtO₄ square, angles 80 to 100°]", "Pt2": "6 O (4 at 2.02 and 2 at 2.04 Å) [PtO₆ octahedron, angles 76 to 104°]", "O1": "2 Pt at 2.04 Å and 2 Mg at 2.17 Å", "O2": "3 Pt (1 at 1.97 and 2 at 2.02 Å) and 1 Mg at 2.40 Å"}, "shortest_distances_of_other_pairs_Å": {"Mg–Mg": 3.19, "Pt–Pt": 3.19, "Mg–Pt": 3.44}, "lowest_mixture_of_other_formulas": [{"formula": "Pt3O4", "space_group": "Pm-3n", "share_of_atoms": 0.35, "formation_energy_eV_per_atom": -0.575, "structure_is_from": "the Materials Project"}, {"formula": "Mg2PtO4", "space_group": "C2", "share_of_atoms": 0.35, "formation_energy_eV_per_atom": -2.009, "structure_is_by_analogy": true}, {"formula": "PtO2", "space_group": "Pnnm", "share_of_atoms": 0.3, "formation_energy_eV_per_atom": -0.625, "structure_is_from": "the Materials Project"}], "energy_above_that_mixture_meV_per_atom": -42}, "notes_on_the_results": {"notes": ["With a gap as narrow as this crystal's, r²SCAN can put the wrong valley lowest, as it does in Ge.", "Through its 8 O, Mg shares edges with 2 Mg and 10 Pt. Through its 4 O, Pt1 shares edges with 2 Mg, and corners with 8 Pt (Pt–O–Pt 119°). Through its 6 O, Pt2 shares edges with 4 Mg and 2 Pt, and corners with 6 Pt (Pt–O–Pt 119 to 121°).", "The relaxed crystal is itself among the listed phases, one from the Materials Project, and the Materials Project or the COD lists a sample in its space group.", "No moments survive from a start with parallel spins.", "The band gap is indirect, from the zone-boundary point k = (0, 1, 0.5) to a point near k = (0, 0.56, 0.5). At their nearest, the two edges' k-points lie 0.28 Å⁻¹ apart. The least direct gap lies at a point near k = (0, 0.6, 0.5). Here k is in the reciprocal axes of the conventional cell.", "In our tests on compounds of Rh, Ir, Pd, Pt or Au with oxygen or a halogen, so narrow a gap in r²SCAN was typically 45 to 65% narrower than HSE06's, which may itself be too wide."]}, "run_times": {"relaxation_and_ground_state": ["Our DFT code, r²SCAN single point, 4 runs (10 atoms): from 6 s (112 k-points) to 10 s (384 k-points) on 4 vCPUs (AMD EPYC), summing to 32 s.", "Our DFT code, r²SCAN relaxation (10 atoms, 150 k-points, 5 steps): 12 s on 4 vCPUs (AMD EPYC).", "Our DFT code, r²SCAN single point with band energies (10 atoms, 240 k-points, bands at 189 k-points): 7 s on 16 vCPUs (AMD EPYC).", "Our DFT code, r²SCAN single point with band energies, 2 runs (10 atoms, 240 k-points): 7 s (bands at 24 k-points) and 8 s (bands at 10 k-points) on 4 vCPUs (AMD EPYC).", "Our DFT code, r²SCAN+SOC single point with band energies (10 atoms, 112 k-points, bands at 14 k-points): 8 s on 16 vCPUs (AMD EPYC).", "Together these used 7.9 vCPU-minutes."]}}